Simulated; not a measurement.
{"material": "amorphous SiO₂/largely crystalline HfO₂ with an oxide layer of 75% Ca and 25% Sn", "family": "dipole layers between amorphous silica and largely crystalline hafnia", "design": {"dopant": "Sn", "codopant": "Ca", "share": 75}, "added_cations_1e14_per_cm2": {"Ca": 5.44, "Sn": 1.81}, "method": "Learned potentials made this structure. NEP89 quenched the two films, and PET-MAD relaxed them, and then, with every mass set to 25 u, melted the middle of the stack at 5000 K, held it at 3200 K for 4.5 ps, cooled it to 1400 K in 9 ps and then to 100 K, and relaxed it. r²SCAN at 500 eV (PAW, Γ point, dipole correction) then relaxed it for up to 12 steps, towards 0.12 eV/Å. Atoms tagged 0 stayed where the potentials put them, and those tagged 2 moved as one body. The undoped stacks' and crystalline oxides' values were calculated beforehand in the DFT code, with the same PAW files. A threshold shift is the vacuum step of a blank, which is the same stack with a layer of HfO₂, less this stack's.", "check_against_measurements": "This method missed its check: for six elements, differences between mean shifts were 0.32 V off, where 0.25 was allowed and predicting no change gives 0.44. That supports a large change's direction, and not its size. The other quantities are unchecked. No measured shift was compared for Ca. No measured shift was compared for Sn.", "limits": "There is no silicon channel, gate metal or fixed charge, and the layer was put at the interface by hand. The potentials have no explicit long-range electrostatics. PET-MAD's energies favour large dipoles more than r²SCAN's do, so it probably exaggerates differences between layers. The slab's free faces can set its gap. The melt's height is fixed by an assumed volume for each oxide, which the added thickness mostly repeats.", "note": "This is one small glass. Its step scatters from glass to glass by 0.6 to 1.2 V, depending on the layer, so only the mean of many is a prediction. A state's shares are as the DFT code divides it among the atoms, and another division would give other shares.", "zero_of_the_shifts": "The blank only adds HfO₂ to HfO₂, which should shift nothing, yet its vacuum step lies 0.26 ± 0.05 V from that of the stack with no layer, for an unknown cause. So the zero of these shifts is unsure by about that much, and those from the blank were mostly more negative than the measured ones.", "threshold_shift_of_all_cells_V": {"mean": -0.666, "standard_error": 0.08, "cells": 123, "mean_from_the_stack_with_no_layer": -0.394}, "r2SCAN": {"vacuum_step_hafnia_less_silica_eV": -0.104, "slab_gap_eV": 4.022, "highest_filled_state_shares": {"O": 0.95, "Si": 0.0, "Hf": 0.04, "Ca": 0.0, "Sn": 0.0}, "lowest_empty_state_shares": {"O": 0.6, "Si": 0.08, "Hf": 0.1, "Ca": 0.06, "Sn": 0.15}, "threshold_shift_V": -1.895, "largest_force_left_eV_per_angstrom": 0.501, "dopants": {"Ca": {"effective_coordination_number": 4.88, "oxygen_bond_angstrom": 2.353, "share_of_its_oxygens_on_Si": 0.45, "share_of_its_oxygens_on_Hf": 0.72}, "Sn": {"effective_coordination_number": 5.78, "oxygen_bond_angstrom": 2.075, "share_of_its_oxygens_on_Si": 0.33, "share_of_its_oxygens_on_Hf": 0.75}}, "Si_O_Si_bridges": 40, "oxygens_on_one_Si": 16, "O_O_bonds": 0}, "HSE06_on_that_structure": {"vacuum_step_hafnia_less_silica_eV": -0.181, "slab_gap_eV": 5.091}, "structure_from_the_learned_potentials": {"cell_angstrom": [10.5, 10.5, 29.0], "elements": "O O O O Si O O Si O O O Si O O Si O O Si O O O O O O O O O O Si O Si O Si O O Si O Si O O O O Si O Si O O Si O O Si Si Si O O Si O O O O O Si Si O Si Si O Si Si Si O O O O O O O O O O O Hf Hf O Hf Hf O O O O O O O O O O O O O Hf O Hf O Hf O O O Hf O O O O Hf O O O O O Hf O Hf O Hf Hf Hf Hf Hf Hf Hf Hf O O O Hf Hf O O Hf O O O Hf O Hf O O Ca Sn O O O Ca O Sn Ca Ca O O Ca O Ca O", "tags": "101111010100111100110011010010011000100010010101010101110000000101001001112111112221212111222121222222121211122211112212112111112122122222221112111111111111111111", "positions_angstrom": [[1.135, 1.863, 10.103], [8.316, 8.392, 5.571], [7.208, 3.406, 11.251], [8.608, 1.116, 14.14], [9.371, 0.889, 12.724], [8.667, 5.03, 12.832], [6.318, 6.711, 5.393], [5.796, 2.588, 11.605], [1.421, 1.264, 5.647], [6.223, 9.899, 10.492], [6.534, 1.057, 6.072], [5.37, 5.598, 6.084], [3.803, 10.027, 10.344], [4.363, 5.334, 9.832], [7.613, 9.57, 11.216], [10.042, 2.248, 12.194], [9.181, 1.003, 5.713], [1.27, 0.757, 8.944], [8.464, 0.417, 11.456], [5.863, 1.534, 12.815], [0.269, 9.429, 5.847], [5.67, 9.144, 5.879], [7.354, 8.733, 12.522], [3.19, 7.587, 9.134], [2.613, 5.385, 7.688], [6.371, 5.818, 11.635], [7.86, 4.992, 8.249], [8.038, 2.604, 7.429], [4.782, 5.339, 11.429], [3.978, 0.631, 5.848], [2.709, 4.539, 6.303], [8.719, 5.785, 10.422], [2.716, 8.812, 10.139], [3.137, 3.019, 6.601], [5.168, 0.045, 8.145], [8.206, 8.943, 8.472], [1.376, 9.706, 9.612], [0.126, 0.5, 6.23], [1.202, 4.577, 5.711], [2.591, 0.856, 8.017], [4.715, 3.778, 11.875], [9.595, 8.329, 7.893], [6.825, 8.054, 6.154], [3.89, 6.332, 12.266], [2.78, 1.459, 6.516], [5.29, 1.795, 10.224], [8.992, 4.563, 5.909], [7.747, 4.936, 11.511], [10.44, 6.802, 5.919], [2.698, 4.343, 16.752], [10.389, 5.257, 6.392], [5.246, 8.44, 15.508], [3.793, 6.082, 8.528], [4.112, 8.266, 14.271], [9.674, 3.538, 9.812], [3.249, 4.246, 15.166], [3.939, 5.173, 5.416], [8.042, 10.459, 7.906], [7.034, 8.044, 7.783], [0.086, 0.824, 7.842], [4.993, 6.322, 7.485], [9.786, 8.22, 6.278], [7.77, 4.099, 6.899], [8.47, 8.776, 10.064], [9.235, 4.966, 9.118], [5.101, 0.283, 9.721], [6.305, 4.276, 6.241], [5.329, 0.082, 6.522], [0.238, 2.99, 10.911], [7.97, 1.132, 6.794], [10.423, 5.112, 8.026], [2.292, 8.384, 11.646], [3.252, 1.578, 17.485], [4.322, 3.546, 19.876], [5.668, 7.097, 23.553], [10.291, 2.581, 17.492], [9.625, 3.641, 19.971], [0.588, 6.761, 13.018], [9.923, 7.176, 19.943], [6.26, 7.121, 15.496], [8.43, 1.846, 21.791], [1.71, 8.843, 23.179], [4.297, 0.094, 22.08], [4.796, 4.61, 15.07], [9.544, 3.596, 22.08], [3.254, 4.86, 18.702], [5.709, 5.341, 21.597], [1.322, 0.41, 19.188], [7.457, 3.637, 15.722], [1.726, 7.77, 15.347], [8.11, 7.092, 23.606], [2.858, 0.094, 23.604], [3.181, 5.344, 21.792], [8.359, 0.295, 16.739], [0.417, 7.096, 23.551], [7.852, 5.301, 17.638], [5.668, 3.593, 23.555], [0.46, 8.842, 21.594], [2.858, 3.593, 23.607], [1.71, 5.343, 23.179], [8.109, 0.093, 23.604], [6.962, 8.843, 23.181], [10.348, 10.172, 13.16], [1.71, 1.842, 23.18], [0.136, 8.738, 17.524], [0.458, 5.344, 21.593], [2.615, 8.73, 18.824], [4.664, 8.663, 19.067], [4.624, 6.93, 19.925], [3.181, 1.845, 21.791], [8.432, 8.843, 21.79], [8.43, 5.345, 21.789], [0.781, 8.977, 19.421], [2.88, 2.705, 14.845], [0.019, 5.576, 17.468], [9.321, 0.265, 19.807], [8.109, 3.595, 23.607], [5.708, 1.836, 21.598], [0.164, 4.802, 13.51], [0.458, 1.835, 21.595], [6.282, 5.221, 16.328], [6.673, 8.965, 18.748], [6.961, 1.842, 23.182], [0.054, 7.212, 16.194], [9.694, 10.331, 15.347], [0.27, 5.389, 19.472], [4.482, 1.731, 19.024], [9.265, 4.165, 16.53], [4.295, 3.595, 22.084], [7.699, 0.094, 18.565], [2.858, 7.093, 23.605], [5.709, 8.842, 21.597], [4.364, 0.002, 19.935], [9.547, 0.095, 22.078], [6.961, 5.344, 23.182], [3.181, 8.844, 21.79], [0.418, 3.596, 23.549], [4.296, 7.096, 22.081], [5.668, 0.095, 23.553], [0.417, 0.094, 23.551], [0.208, 3.479, 15.107], [1.63, 2.359, 16.387], [2.248, 5.209, 14.27], [9.547, 7.094, 22.078], [4.523, 8.567, 16.967], [9.501, 5.749, 15.142], [6.644, 5.777, 19.568], [2.557, 7.122, 13.525], [2.018, 6.24, 19.252], [5.909, 9.837, 15.037], [9.296, 8.415, 15.166], [7.959, 7.082, 13.926], [1.652, 3.617, 19.205], [0.273, 2.042, 19.452], [5.156, 9.845, 12.896], [0.059, 8.495, 11.65], [0.933, 4.197, 11.701], [5.109, 5.231, 17.873], [6.628, 1.552, 15.134], [6.306, 1.497, 18.354], [2.441, 9.556, 16.727], [0.996, 0.545, 15.81]]}, "structure_after_r2SCAN": {"cell_angstrom": [10.5, 10.5, 29.0], "elements": "O O O O Si O O Si O O O Si O O Si O O Si O O O O O O O O O O Si O Si O Si O O Si O Si O O O O Si O Si O O Si O O Si Si Si O O Si O O O O O Si Si O Si Si O Si Si Si O O O O O O O O O O O Hf Hf O Hf Hf O O O O O O O O O O O O O Hf O Hf O Hf O O O Hf O O O O Hf O O O O O Hf O Hf O Hf Hf Hf Hf Hf Hf Hf Hf O O O Hf Hf O O Hf O O O Hf O Hf O O Ca Sn O O O Ca O Sn Ca Ca O O Ca O Ca O", "tags": "101111010100111100110011010010011000100010010101010101110000000101001001112111112221212111222121222222121211122211112212112111112122122222221112111111111111111111", "positions_angstrom": [[1.122, 1.863, 10.094], [8.316, 8.392, 5.571], [7.048, 3.42, 11.016], [8.612, 1.185, 14.109], [9.502, 1.003, 12.78], [8.569, 4.874, 12.686], [6.318, 6.711, 5.393], [5.664, 2.627, 11.502], [1.421, 1.264, 5.647], [6.355, 10.242, 10.411], [6.534, 1.057, 6.072], [5.37, 5.598, 6.084], [3.892, 9.919, 10.352], [4.38, 5.284, 9.78], [7.634, 9.692, 11.188], [10.058, 2.4, 12.193], [9.181, 1.003, 5.713], [1.27, 0.757, 8.944], [8.74, 0.336, 11.478], [5.836, 1.55, 12.668], [0.269, 9.429, 5.847], [5.67, 9.144, 5.879], [7.18, 8.848, 12.433], [3.178, 7.565, 9.133], [2.613, 5.385, 7.688], [6.313, 5.832, 11.606], [7.86, 4.992, 8.249], [8.038, 2.604, 7.429], [4.723, 5.349, 11.389], [3.978, 0.631, 5.848], [2.709, 4.539, 6.303], [8.67, 5.799, 10.381], [2.706, 8.795, 10.123], [3.137, 3.019, 6.601], [5.168, 0.045, 8.145], [8.206, 8.943, 8.472], [1.408, 9.724, 9.588], [0.126, 0.5, 6.23], [1.202, 4.577, 5.711], [2.591, 0.856, 8.017], [4.631, 3.815, 11.896], [9.595, 8.329, 7.893], [6.825, 8.054, 6.154], [3.787, 6.378, 12.104], [2.78, 1.459, 6.516], [5.008, 1.891, 10.149], [8.992, 4.563, 5.909], [7.65, 4.899, 11.388], [10.44, 6.802, 5.919], [2.576, 4.608, 16.62], [10.389, 5.257, 6.392], [5.114, 8.495, 15.312], [3.793, 6.082, 8.528], [4.052, 8.271, 14.05], [9.628, 3.512, 9.768], [3.077, 4.35, 15.052], [3.939, 5.173, 5.416], [8.042, 10.459, 7.906], [7.034, 8.044, 7.783], [0.086, 0.824, 7.842], [4.993, 6.322, 7.485], [9.786, 8.22, 6.278], [7.77, 4.099, 6.899], [8.416, 8.787, 10.059], [9.235, 4.966, 9.118], [5.056, 0.357, 9.695], [6.305, 4.276, 6.241], [5.329, 0.082, 6.522], [0.247, 3.039, 10.847], [7.97, 1.132, 6.794], [10.423, 5.112, 8.026], [2.225, 8.434, 11.619], [3.039, 1.569, 17.318], [3.836, 3.584, 19.561], [5.171, 7.077, 23.173], [9.752, 2.525, 17.17], [9.213, 3.618, 19.613], [0.466, 6.796, 12.885], [9.334, 7.095, 19.549], [6.157, 7.21, 15.331], [7.933, 1.825, 21.41], [1.213, 8.822, 22.799], [3.8, 0.073, 21.7], [4.6, 4.768, 14.865], [9.047, 3.575, 21.7], [3.047, 5.139, 18.557], [5.212, 5.32, 21.217], [0.835, 0.278, 18.946], [7.176, 3.72, 15.474], [1.645, 7.93, 15.101], [7.613, 7.071, 23.225], [2.361, 0.073, 23.224], [2.684, 5.324, 21.412], [8.029, 0.13, 16.5], [-0.08, 7.075, 23.171], [7.67, 5.356, 17.426], [5.171, 3.573, 23.175], [-0.037, 8.821, 21.214], [2.361, 3.573, 23.227], [1.213, 5.323, 22.799], [7.612, 0.072, 23.223], [6.465, 8.822, 22.8], [10.571, 10.397, 13.25], [1.214, 1.821, 22.799], [-0.208, 8.783, 17.125], [-0.038, 5.324, 21.213], [2.322, 8.703, 18.376], [4.323, 8.651, 18.805], [4.065, 6.857, 19.547], [2.684, 1.824, 21.411], [7.935, 8.822, 21.41], [7.933, 5.324, 21.409], [0.506, 8.823, 19.043], [2.669, 2.812, 14.877], [-0.202, 5.647, 17.092], [8.819, 0.325, 19.482], [7.612, 3.574, 23.227], [5.211, 1.815, 21.217], [0.062, 4.813, 13.331], [-0.039, 1.814, 21.215], [6.062, 5.309, 16.151], [6.372, 8.697, 18.566], [6.464, 1.821, 22.801], [-0.08, 7.248, 15.784], [9.629, 10.328, 15.368], [-0.208, 5.372, 19.08], [4.249, 1.762, 18.815], [8.987, 4.212, 16.222], [3.798, 3.574, 21.703], [7.303, -0.089, 18.266], [2.361, 7.072, 23.225], [5.212, 8.821, 21.217], [3.967, -0.012, 19.59], [9.05, 0.074, 21.698], [6.464, 5.323, 22.801], [2.684, 8.823, 21.41], [-0.079, 3.575, 23.169], [3.799, 7.075, 21.7], [5.171, 0.074, 23.173], [-0.08, 0.073, 23.171], [0.09, 3.616, 14.98], [1.395, 2.62, 16.492], [2.09, 5.29, 14.118], [9.05, 7.074, 21.698], [4.342, 8.626, 16.733], [9.273, 5.808, 14.84], [6.55, 6.144, 19.29], [2.466, 7.167, 13.366], [1.505, 6.314, 19.089], [5.724, 9.919, 14.875], [9.233, 8.469, 14.715], [7.762, 7.069, 13.678], [1.22, 3.503, 18.513], [-0.228, 1.957, 19.095], [5.061, 9.883, 12.731], [-0.005, 8.703, 11.794], [0.957, 4.294, 11.517], [4.93, 5.358, 17.716], [6.561, 1.54, 15.004], [6.005, 1.378, 18.031], [2.359, 9.812, 16.427], [0.797, 0.768, 15.872]]}, "run_times": ["melt and quench of 2 cells with the learned potential PET-MAD, 64 runs (162 atoms): 1,901 to 6,134 s each on 4 vCPUs (AMD EPYC, Intel Xeon).", "r²SCAN relaxation, 128 runs (162 atoms): 123 to 1,045 s each on 16 vCPUs (AMD EPYC, Intel Xeon).", "HSE06 single point, 4 runs (162 atoms): 644 to 1,051 s each on 16 vCPUs (Intel Xeon)."]}